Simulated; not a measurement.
{"formula": "Cd2SnGeAs4", "space_group": "I-4", "property": "surface energy and work function", "of": {"face": "(0 0 1)", "terminations": ["half a plane of CdGe, with 2 As at 1.39 Å beneath it as cut", "half a plane of CdGe, with 2 As at 1.39 Å beneath it as cut"]}, "method": {"name": "r²SCAN+rVV10 on a slab", "program": "dft", "known_error": "In our r²SCAN tests, work functions were 0.2 eV too low on average and up to 0.7 (37 faces of 16 crystals), and five elements' mean surface energies within 21% of measurement; compounds' are untested."}, "notes": ["The surface stress is rough: in our test on one face of a metal, it went from 0.8 to 1.9 N/m with the mesh and the thickness.", "The cut leaves half of one plane on each side, and a face that ends in a whole plane can have very different values.", "The cut breaks 5.5 Cd–As (2.65 Å) and 5.5 Ge–As (2.44 Å) bonds per nm², for the two new faces together.", "The slab's two sides end in the same planes, but their atoms may lie differently, so its energy and stress are their means, and any pair of numbers has one for each.", "The slab is bare and stoichiometric. A learned potential (PET-OMat) chose its cut and starting positions, from which r²SCAN+rVV10 relaxed it, with its middle held. A reconstruction may have been missed, and no other thickness was tried.", "The values leave out spin–orbit coupling."], "caution": "Some of these results are doubtful; see the notes after them.", "structure": {"cell": {"a": 6.034, "c": 11.614}, "sites": [["Cd", "2a", 0, 0, 0], ["Cd", "2c", 0, 0.5, 0.25], ["Sn", "2b", 0, 0, 0.5], ["Ge", "2d", 0, 0.5, 0.75], ["As", "8g", 0.2337, 0.264, 0.6306]], "relaxed_in": "r²SCAN+rVV10", "starting_structure": "a calculated one from the Materials Project", "slab": {"atoms": 48, "thickness_A": 17.4, "surface_cell": {"a": 8.53, "b": 8.53, "gamma": 90.0}}}, "values": {"mean_surface_energy_J_per_m2": 0.87, "work_function_eV": null, "mean_tensile_surface_stress_averaged_over_directions_N_per_m": 0.6, "outer_atoms_move_out_from_slab_middle_A": [{"Ge": -1.33, "Cd": -1.0}, {"Cd": -0.9, "Ge": 0.13}]}, "ground_state": {"method": "r²SCAN+rVV10", "program": "dft", "energy_above_hull_meV_per_atom": 3, "magnetic_order": "none"}, "notes_on_the_results": {"notes": ["The crystal has next to no gap, but the slab has one of 0.54 eV, and its Fermi level is taken at the middle of that. So its levels are unreliable, and aren't given as values.", "Relaxing forms new As–As bonds of 2.47 Å.", "It moves Ge atoms by up to 1.3 Å, so the values are of a face that has rearranged, and may no longer end as it was cut.", "Another cut of this face gives 0.88 J/m², as the mean of its two sides.", "Another cut of this face gives 0.79 J/m², as the mean of its two sides.", "The remaining notes are on the crystal's structure and ground state.", "In r²SCAN+rVV10, a gap as narrow as this crystal's is often half the real one, or less."]}, "run_times": {"this_property": ["The learned potential PET-OMat, first guess at the structure, which DFT may not use (8 atoms): 7 s on 4 vCPUs (AMD EPYC).", "The learned potential PET-OMat, screening and relaxations of candidate slabs, 3 runs (at most 112 atoms): from 49 s (1 face) to 7.2 min (14 faces) on 16 vCPUs (AMD EPYC), summing to 9.0 min.", "r²SCAN+rVV10 relaxation in a fixed cell, 7 runs (cell with vacuum): from 92 s (24 atoms, 25 k-points, 6 steps) to 5.5 min (48 atoms, 25 k-points, 10 steps) on 16 vCPUs (AMD EPYC), summing to 25 min.", "r²SCAN+rVV10 single point, 12 runs: from 29 s (8 atoms, 1,024 k-points) to 4.6 min (48 atoms, 49 k-points, cell with vacuum) on 16 vCPUs (AMD EPYC), summing to 27 min.", "r²SCAN+rVV10 single point with band energies, 5 runs (cell with vacuum): from 77 s (24 atoms, 64 k-points, bands at 20 k-points) to 8.0 min (48 atoms, 49 k-points, bands at 20 k-points) on 16 vCPUs (AMD EPYC), summing to 21 min.", "Together these used 22 vCPU-hours.", "These runs were for 7 cuts of its faces together."]}}